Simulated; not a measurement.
{"formula": "AgInTe2", "space_group": "I-42d", "property": "dielectric response", "method": {"name": "r²SCAN perturbation theory for the field, and r²SCAN+rVV10 finite displacements for the vibrations, at 0 K", "program": "dft", "known_error": "In our tests against measurements, in r²SCAN, electronic permittivities were typically 5% off (81 crystals)."}, "notes": ["The values leave out spin–orbit coupling.", "The remaining notes are on the crystal's structure and ground state.", "r²SCAN+rVV10 puts Cu's and Ag's filled d levels too high, so such a compound's gap is typically 0.6 to 1.1 eV too narrow, and can close.", "With spin–orbit coupling a gap in r²SCAN+rVV10 is usually too narrow, so it needn't be nearer the real one than the gap without."], "caution": "Some of these results are doubtful; see the notes after them.", "values": {"static_permittivity": null, "electronic_permittivity": null, "ionic_permittivity": null, "refractive_index": null, "principal_refractive_indices": null, "birefringence": null, "reflectance_below_the_gap": null, "electronic_polarisability_Å3_per_formula_unit": null, "static_permittivity_tensor": null, "electronic_permittivity_tensor": null, "born_charges_e": null, "infrared_active_frequencies_cm-1": null, "permittivity_that_each_adds": null, "other_optical_frequencies_cm-1": null, "highest_polar_longitudinal_frequency_cm-1": null}, "structure": {"cell": {"a": 6.481, "c": 12.74}, "sites": [["Ag", "4a", 0, 0, 0], ["In", "4b", 0, 0, 0.5], ["Te", "8d", 0.2459, 0.25, 0.125]], "relaxed_in": "r²SCAN+rVV10", "starting_structure": "a measured one from the Crystallography Open Database"}, "measured": ["The measured highest infrared-active phonon that isn't an LO mode is 168 cm⁻¹, by far-infrared reflectivity, on a polycrystal (Nikolic et al., Fizika, 1978).", "A measured frequency includes anharmonicity, which a harmonic one leaves out, and a mode that the measurement doesn't see can lie higher."], "ground_state": {"method": "r²SCAN+rVV10", "program": "dft", "energy_above_hull_meV_per_atom": 0, "magnetic_order": "none"}, "notes_on_the_results": {"notes": ["The numbers that follow are only as calculated, and are too unsure to count as results. The response to a field didn't converge with the k-points. The DFT code puts the error of ε∞ at 2.4.", "Electronic permittivity ε∞, with the ions held: 9.69 in the plane of a and b and 9.99 along c, with a mean of 9.79. Well below the gap and above the vibrations, the mean gives a refractive index of 3.129, and the birefringence is 0.048, with the higher index for a field along c.", "Born charges in e, as means over directions: Ag +1.16, In +2.78, Te −1.97 (principal values −2.72, −1.72 and −1.48).", "Static permittivity, with the ions free and the cell held: 11.9 in the plane of a and b and 12.8 along c, with a mean of 12.2. Of the 2.37 that the ions add to the mean permittivity, 0.98 comes from the vibration at 165 cm⁻¹ (kinetic energy 57% In and 43% Te), 0.44 from that at 131 cm⁻¹ (55% Te and 39% Ag) and 0.42 from that at 167 cm⁻¹ (58% Te and 41% In). The lowest vibration that adds 0.1 or more is at 105 cm⁻¹ (70% Ag, 17% In and 13% Te), and adds 0.11. The polar vibrations' mean frequency, weighted by what each adds and taken over inverse squares, is 147 cm⁻¹. That leaves out those under 105 cm⁻¹, which together add only 0.07.", "Optical vibrations at Γ, without the longitudinal shift, in cm⁻¹: 26* (×2), 42*, 50, 51* (×2), 105* (×2), 117, 120, 124, 131*, 134* (×2), 135, 165* (×2), 167*, 168* (×2), 168. Those marked * are infrared-active. The lowest optical vibration's kinetic energy is 52% Ag and 39% Te, and the highest one's 51% In and 48% Te. With the field that a long polar wave brings, the highest frequency in any direction is 179 cm⁻¹, and that vibration's kinetic energy is 53% Te and 47% In."]}, "run_times": {"this_property": ["r²SCAN+rVV10 finite-difference Γ-point phonons with their ground state (8 atoms, 147 k-points): 3.4 min on 16 vCPUs (AMD EPYC).", "r²SCAN DFPT permittivity and Born charges with their ground state, 2 runs (8 atoms): 5.5 min (147 k-points, 320-point k-mesh for the field's response in a reduced basis) and 19 min (600 k-points, 1,920-point k-mesh for the field's response in a reduced basis) on 16 vCPUs (Intel Xeon).", "Together these used 7.3 vCPU-hours."]}}